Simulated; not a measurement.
{"formula": "Pr2Co7B3", "space_group": "P6/mmm", "property": "Bader charges", "method": {"name": "r²SCAN, with Bader's analysis of the density", "program": "our DFT code", "known_error": "In our tests on ten compounds of lanthanides with 4f in the core, our DFT code's charge on the lanthanide was 0.03 to 0.08 e higher than VASP's, and no other element's differed by more."}, "notes": ["Sites are numbered by element in the order of the structure's list, and are given only where an element's atoms differ by 0.05 e or more.", "A Bader charge is not an oxidation state: in a salt it's usually smaller, and in an alloy it also counts how the atoms share the space.", "Our own script averages the atoms' charges, and gives any maximum of the density on a bond between two like atoms of a non-metal or metalloid to those atoms.", "Electrons between the atoms, as in an electride, count as an atom's unless the density has a maximum there.", "The remaining notes are on the crystal's structure and ground state.", "Pr is calculated as trivalent, with its 4f electrons held in the core, so their moment and levels are left out. Its PAW file is pslibrary's, regenerated with an added f projector that was set by agreement with VASP.", "r²SCAN puts the magnetic metals Cr, Fe and Co too low in energy beside many of their compounds, so one that has been made can seem unstable, most of all where that element is among its competing phases.", "r²SCAN can give a metal moments that are too large, or that the real one lacks, and can choose the wrong order."], "values": {"mean_charges_e": {"Pr": 1.4, "Co": -0.18, "B": -0.52}, "charges_of_unlike_sites_e": {"Co1": -0.21, "Co2": -0.21, "Co3": -0.14}, "mean_basin_volumes_Å3": {"Pr": 17.2, "Co": 12.1, "B": 8.6}}, "structure": {"cell": {"a": 5.156, "c": 12.597}, "sites": [["Pr", "1a", 0, 0, 0], ["Pr", "1b", 0, 0, 0.5], ["Pr", "2e", 0, 0, 0.2625], ["Co", "2c", "1/3", "2/3", 0], ["Co", "6i", 0.5, 0, 0.1548], ["Co", "6i", 0.5, 0, 0.3854], ["B", "2d", "1/3", "2/3", 0.5], ["B", "4h", "1/3", "2/3", 0.2709]], "relaxed_in": "r²SCAN", "starting_structure": "a measured one from the Crystallography Open Database"}, "ground_state": {"method": "r²SCAN", "program": "our DFT code", "energy_above_hull_meV_per_atom": 96, "magnetic_order_without_4f_moments": "ferromagnetic"}, "run_times": {"this_property": ["Our DFT code, r²SCAN single point with Bader charges (24 atoms, 400 k-points, spin-polarised): 86 s on 16 vCPUs (AMD EPYC)."]}}